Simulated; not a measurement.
{"reaction": "SnMe4 + H2O → SnMe3(OH) + CH4", "what": "Exchange of Me in tetramethyltin with H2O, in the gas", "ligands": {"Me": "methyl", "OH": "hydroxo"}, "about": "Each species is calculated as one uncharged molecule in vacuum, in its lowest form found, whatever its form in a real solid, liquid or vapour. Molecules are chosen to fill series, and some have never been made.", "series": ["Exchange of Me in MMe4 with H2O, in the gas", "Exchange of X in SnX4 with H2O, in the gas", "Exchange of Me in SnMe4 with a co-reactant, in the gas"], "method": {"program": "The DFT code, in Gaussian basis sets, with all electrons and scalar relativity (X2C).", "structures": "Shapes, conformers and spins were searched with the learned potential OrbMol-v2. The lowest few of each spin were then relaxed in PBE0-D3(BJ), which also gave the harmonic vibrations. That used x2c-TZVPPall on C and H, and the energies' basis on other atoms.", "energies": "Single points on those structures, each with a search for lower electronic states, in x2c-TZVPPall (quadruple zeta from K on) with added diffuse functions, and with no counterpoise correction. Open shells are unrestricted, and so is a singlet where that lowers it. Each species has the spin that is lowest in ωB97M-V, which is the main method. ωB97M(2) is a double hybrid.", "CCSD(T)": "On restricted Hartree–Fock orbitals, in x2c-TZVPPall, plus MP2's change on going to x2c-QZVPPall with added diffuse functions. Hf to Hg instead have cc-pwCVTZ-PP and cc-pwCVQZ-PP, with core potentials. The valence is correlated, with any shells just under it, and the rest is frozen. It isn't extrapolated to a complete basis.", "thermal_terms": "An ideal gas at 1 bar, of rigid rotors with PBE0-D3(BJ)'s unscaled harmonic vibrations. The entropy of modes under about 100 cm⁻¹ is damped by Grimme's formula. Only one conformer counts, so entropies and free energies of floppy molecules are rough. All the methods share these terms, and the spin–orbit shift.", "charges_and_bond_orders": "Intrinsic charges and spin populations come from the DFT code's own form of intrinsic atomic orbitals, and bond orders are Wiberg–Mayer indices in similar orbitals.", "spin_orbit_coupling": "Its shift is that of self-consistent two-component PBE0, in a triple-zeta basis with spin–orbit core potentials on heavy atoms. A light degenerate radical has its first-order lowering instead, and a free F, Cl or Br atom has its hydride's shift plus that lowering (an atom's from the DFT code's built-in PBE atom)."}, "check_against_measurements": "This reaction counts as unchecked, as the check had too few cases like it. On 30 measured exchange enthalpies (nearly all the mean, per ligand, of replacing all of a centre's halides, methyls or hydrides with HF or water), ωB97M-V is off by a mean of 5 kJ/mol (11%), and passes the marks that were set beforehand.", "check_of_the_search": "Of 139 random reactions that were searched again, with 2.5 times the effort and other random starts, 0 of 263 species and 2 of 32 saddles came out over 4 kJ/mol lower. The largest fall in a barrier was 41 kJ/mol (13%). The reaction enthalpies moved by a mean of 0.1 kJ/mol (0.04%). That leaves out 1 whose repeat hadn't ended.", "products_less_reactants": {"enthalpy_at_298_K_kJ_per_mol": {"ωB97M-V": -51.6, "PBE0-D3(BJ)": -47.4, "r²SCAN-D4": -59.3, "ωB97M(2)": -53.6, "CCSD(T)": -49.8}, "agreement": "The 5 values agree on its sign. They span 12 kJ/mol, or 23% of ωB97M-V's.", "its_parts_kJ_per_mol": {"ωB97M-V electronic energy": -51.9, "spin–orbit shift": 0.2, "PBE0-D3(BJ) zero-point energy": 0.7, "heating to 298 K": -0.6}, "PBE0-D3(BJ)_entropy_at_298_K_J_per_mol_K": 14, "ωB97M-V_Gibbs_energy_at_1_bar_kJ_per_mol": {"298 K": -56, "500 K": -58, "700 K": -61}, "D3(BJ)_dispersion's_part_of_PBE0's_value_kJ_per_mol": 3.1}, "barrier": {"path": "One step, in the reactant's spin, in which one molecule of the co-reactant binds to the centre, and passes a hydrogen to the leaving ligand's donor atom. No other mechanism was searched, and one may be faster. Any complex of the two reactants isn't calculated here. Where a Lewis acid meets a base such as NH3 or H2O, the barrier from their complex can be higher by 100 kJ/mol or more.", "search": "It's the lowest found in 16 tries with the learned potential OrbMol-v2, refined in PBE0-D3(BJ). Only the potential's own saddle, which lies close by, was followed downhill to both sides.", "check_against_measurements": "This kind of step is unchecked, as the check had no such case. A check on 9 measured activation energies (of β-hydride elimination from alkyls of B, Al and Ga, and of the decay of SiH4, Si2H6 and GeH4) missed its marks, as only 5 gave a saddle in PBE0. With ωB97M-V added for such saddles, 9 of the same cases give one, and ωB97M-V is off by a mean of 10 kJ/mol (6.3%), and most on Si2H6, whose saddle lies under its products. Its changes between like molecules are 83% off, and too few are clear for a verdict.", "from_the_separate_reactants_to_the_saddle_without_tunnelling": {"enthalpy_at_298_K_kJ_per_mol": {"ωB97M-V": 140.1, "PBE0-D3(BJ)": 132.5, "r²SCAN-D4": 117.8, "ωB97M(2)": 145.2, "CCSD(T)": 148.3}, "agreement": "The 5 values agree on its sign. They span 31 kJ/mol, or 22% of ωB97M-V's.", "its_parts_kJ_per_mol": {"ωB97M-V electronic energy": 150.0, "spin–orbit shift": 0.1, "PBE0-D3(BJ) zero-point energy": -4.7, "heating to 298 K": -5.4}, "PBE0-D3(BJ)_entropy_at_298_K_J_per_mol_K": -133, "ωB97M-V_Gibbs_energy_at_1_bar_kJ_per_mol": {"298 K": 180, "500 K": 206, "700 K": 231}, "D3(BJ)_dispersion's_part_of_PBE0's_value_kJ_per_mol": -8.6}, "saddle_in_PBE0-D3(BJ)": {"imaginary_wavenumber_cm⁻¹": 1278, "breaking": [{"bond": "O–H", "length_Å": 1.182, "order": 0.43}, {"bond": "Sn–C", "length_Å": 2.547, "order": 0.33}], "forming": [{"bond": "C–H", "length_Å": 1.437, "order": 0.39}, {"bond": "Sn–O", "length_Å": 2.242, "order": 0.35}], "moving_hydrogen's_intrinsic_charge_e": 0.31, "centre's_intrinsic_charge_e": 1.35, "atoms_Å": "Sn 0.000 0.000 0.000; C -1.466 -1.536 0.369; H -0.966 -2.465 0.646; H -2.055 -1.723 -0.530; H -2.136 -1.232 1.173; C 0.907 0.748 1.778; H 0.212 1.430 2.265; H 1.826 1.280 1.539; H 1.137 -0.074 2.457; C 1.384 -0.961 -1.346; H 1.685 -1.916 -0.911; H 0.901 -1.151 -2.304; H 2.264 -0.341 -1.509; C 0.400 1.996 -1.530; H 1.394 2.103 -1.088; H 0.499 1.499 -2.495; H 0.051 3.019 -1.719; O -1.689 1.473 -0.080; H -0.838 1.816 -0.825; H -2.495 1.194 -0.522"}}, "rates": {"method": "Transition-state theory for this one path, with no tunnelling or recrossing, for a free precursor molecule in 100 Pa of the co-reactant. It's capped where the step or its reverse would outrun the collisions of hard spheres 5 Å across. Where the two bind by over about 90 kJ/mol, most of the precursor can be held as their complex, and reacts more slowly than this. It's the forward rate alone, in the high-pressure limit, so a small molecule at a reactor's pressure can be far slower, and a surface far faster. The rates aren't checked against measurements, and an error of 10 kJ/mol changes one 8-fold at 300 °C. The methods share their entropies, whose error can be tenfold too, and isn't in the spread.", "200 °C": {"log10_of_the_rate_per_s": {"ωB97M-V": -12.3, "PBE0-D3(BJ)": -11.5, "r²SCAN-D4": -9.9, "ωB97M(2)": -12.9, "CCSD(T)": -13.3}, "spread_across_methods_in_powers_of_ten": 3.4, "in_ωB97M-V": {"set_by": "the saddle", "ΔH_kJ_per_mol": 141, "log10_of_the_prefactor_of_exp(−ΔH/RT)_per_s": 3.2}}, "300 °C": {"log10_of_the_rate_per_s": {"ωB97M-V": -9.5, "PBE0-D3(BJ)": -8.8, "r²SCAN-D4": -7.5, "ωB97M(2)": -10.0, "CCSD(T)": -10.3}, "spread_across_methods_in_powers_of_ten": 2.8, "in_ωB97M-V": {"set_by": "the saddle", "ΔH_kJ_per_mol": 141, "log10_of_the_prefactor_of_exp(−ΔH/RT)_per_s": 3.4}}, "400 °C": {"log10_of_the_rate_per_s": {"ωB97M-V": -7.5, "PBE0-D3(BJ)": -6.9, "r²SCAN-D4": -5.8, "ωB97M(2)": -7.9, "CCSD(T)": -8.2}, "spread_across_methods_in_powers_of_ten": 2.4, "in_ωB97M-V": {"set_by": "the saddle", "ΔH_kJ_per_mol": 142, "log10_of_the_prefactor_of_exp(−ΔH/RT)_per_s": 3.5}}}, "species": [{"species": "SnMe4", "name": "tetramethyltin", "formula": "C4H12Sn", "spin": "singlet", "starts_relaxed": {"by the learned potential": 16, "by DFT, until clearly higher": 1}, "in_PBE0-D3(BJ)": {"bonds_to_the_centre": [{"ligand": "Me", "count": 4, "distances_Å": {"Sn–C": 2.149}, "bond_order": 0.88, "relaxed_force_constant_N_per_m": 212, "ligand's_intrinsic_charge_e": -0.3}], "angles_degrees": {"C–Sn–C": [109, 110]}, "centre's_charge_e": {"intrinsic": 1.19, "Bader": 1.61}, "dipole_moment_D": 0.0, "highest_filled_level_eV": -7.66, "orbital_gap_eV": 7.29, "zero_point_energy_kJ_per_mol": 376.8, "entropy_at_298_K_J_per_mol_K": 402, "strongest_harmonic_infrared_bands_[cm⁻¹,km/mol]": [[533, 98], [778, 240], [1218, 20], [3058, 53], [3151, 69]], "atoms_Å": "Sn 0.000 0.000 0.000; C -1.851 -1.079 0.164; H -1.741 -1.921 0.848; H -2.154 -1.461 -0.811; H -2.638 -0.425 0.541; C 0.585 0.716 1.939; H -0.180 1.378 2.346; H 1.522 1.269 1.873; H 0.722 -0.120 2.626; C 1.523 -1.304 -0.772; H 1.671 -2.153 -0.104; H 1.234 -1.681 -1.754; H 2.468 -0.769 -0.869; C -0.258 1.666 -1.333; H 0.669 2.235 -1.413; H -0.537 1.316 -2.327; H -1.042 2.328 -0.966"}}, {"species": "H2O", "name": "water", "formula": "H2O", "smiles": "O", "spin": "singlet"}, {"species": "SnMe3(OH)", "name": "hydroxotrimethyltin", "formula": "C3H10OSn", "spin": "singlet", "starts_relaxed": {"by the learned potential": 24, "by DFT, until clearly higher": 2}, "in_PBE0-D3(BJ)": {"bonds_to_the_centre": [{"ligand": "Me", "count": 3, "distances_Å": {"Sn–C": 2.142}, "bond_order": 0.85, "relaxed_force_constant_N_per_m": 213, "ligand's_intrinsic_charge_e": -0.3}, {"ligand": "OH", "count": 1, "distances_Å": {"Sn–O": 1.987}, "bond_order": 0.72, "relaxed_force_constant_N_per_m": 298, "ligand's_intrinsic_charge_e": -0.52}], "angles_degrees": {"C–Sn–C": [112, 114], "C–Sn–O": [102, 107, 108]}, "centre's_charge_e": {"intrinsic": 1.39, "Bader": 1.81}, "dipole_moment_D": 2.14, "highest_filled_level_eV": -7.49, "orbital_gap_eV": 6.99, "zero_point_energy_kJ_per_mol": 316.7, "entropy_at_298_K_J_per_mol_K": 418, "strongest_harmonic_infrared_bands_[cm⁻¹,km/mol]": [[102, 65], [595, 95], [782, 132], [829, 84], [3923, 39]], "atoms_Å": "Sn 0.000 0.000 0.000; C 0.717 -0.331 1.992; H 0.211 -1.185 2.442; H 1.789 -0.528 1.978; H 0.528 0.553 2.600; C 0.579 -1.572 -1.336; H 0.101 -2.511 -1.054; H 1.660 -1.709 -1.306; H 0.283 -1.315 -2.352; C -2.074 0.482 -0.095; H -2.684 -0.359 0.235; H -2.342 0.734 -1.120; H -2.278 1.341 0.543; O 0.830 1.681 -0.659; H 1.787 1.656 -0.694"}}, {"species": "CH4", "name": "methane", "formula": "CH4", "smiles": "C", "spin": "singlet"}], "run_times": ["search over shapes, conformers and spins, with the learned potential OrbMol-v2, 4 runs (3 to 17 atoms): 13 to 119 s each on 4 vCPUs (AMD EPYC).", "PBE0-D3(BJ) relaxations and vibrations, in the DFT code, 2 runs (15 to 17 atoms): 74 to 112 s each on 8 vCPUs (AMD EPYC).", "single points in four functionals, with PBE0's charges and bond orders, in the DFT code, 3 runs (15 to 20 atoms): 72 to 111 s each on 8 vCPUs (AMD EPYC).", "PBE0-D3(BJ) relaxations and vibrations, in the DFT code, 2 runs (3 to 5 atoms): 7 s each on 4 vCPUs (AMD EPYC).", "single points in four functionals, with PBE0's charges and bond orders, in the DFT code, 2 runs (3 to 5 atoms): 13 to 14 s each on 4 vCPUs (AMD EPYC).", "PBE0 single points without and with spin–orbit coupling, in the DFT code, 4 runs (3 to 17 atoms): 3 to 15 s each on 4 vCPUs (AMD EPYC).", "CCSD(T) in a triple-zeta basis, and MP2 in a quadruple-zeta one, in the DFT code, 3 runs (15 to 20 atoms): 66 to 286 s each on 16 vCPUs (AMD EPYC).", "CCSD(T) in a triple-zeta basis, and MP2 in a quadruple-zeta one, in the DFT code, 2 runs (3 to 5 atoms): 3 to 5 s each on 4 vCPUs (AMD EPYC).", "search for the saddle point, with the learned potential OrbMol-v2 (20 atoms): 433 s on 4 vCPUs (AMD EPYC).", "PBE0-D3(BJ) saddle search and vibrations, in the DFT code (20 atoms): 135 s on 8 vCPUs (AMD EPYC).", "PBE0 single points without and with spin–orbit coupling, in the DFT code (20 atoms): 11 s on 8 vCPUs (AMD EPYC)."]}